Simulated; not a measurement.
{"film": "amorphous In–Ga–Zn oxide (In:Ga:Zn = 1:3:2)", "defect": "one added H", "method": "Plane-wave PAW DFT in VASP 6.6.1, with the potentials In_d, Ga_d_GW, Zn, O and H, at 450 eV, in a periodic amorphous cell of about 72 metal atoms, made self-consistent at the one k-point (¼, ¼, ¼). Each run begins with a rough one in PBEsol, which in a charged cell gives a BRMIX warning, as it starts from neutral atoms. Every run is a single point at a structure that r²SCAN relaxed in our DFT code, in a cell that a learned potential had quenched. A defect's structure is a minimum from a search about one site. It needn't be the lowest there, nor its charge the stable one. The cell has one defect for about 100 O, and a uniform background cancels any charge. Its O are matched to the perfect film's by the least movement, which also names any vacant site, and a distance from the defect is from the nearest of that site and its H. r²SCAN and LAK are meta-GGAs, and HSE06 is a screened hybrid. A shift is a core electron's binding energy, as XPS sees it, less its element's mean in the perfect cell. An initial-state shift has no hole, and is that of the depth of r²SCAN's 1s level, for the metals too. A shift with the hole comes from the cost in total energy of taking an electron from one atom's O 1s, In 3d, Ga 2p or Zn 2p shell and out of the cell, while the valence electrons relax, without spin, and the atoms and the other core electrons are held. That cost less the 1s level's depth is set against its mean over eight O, or two atoms of that metal, drawn at random from the perfect cell, and the difference is added to the initial-state shift. A defect's cell is aligned with the perfect one on the levels of the half of the atoms that lie furthest from the defect. The atoms described are any hydroxyl's O, the nearest metal to any H on metal and, where electrons are trapped, the nearby metal or pair of metals whose spheres gain most s electrons in r²SCAN. Beside an H, those must also match the metals that hold the electrons in our DFT code. If that leaves no O or no metal, the most changed one is added, which is that within 4 Å whose 1s level the defect moves most, up or down. In, Ga and Zn count as bonded to O within 2.65, 2.35 and 2.5 Å, and to H within 2.45, 2.2 and 2.25, and H to O within 1.3.", "film's_making": "The film is modelled by 8 cubic, periodic and stoichiometric cells of 168 atoms, with no surface and no hydrogen of their own. A learned potential cooled each from a melt, at 10 K/ps from 1,900 to 700 K, at no pressure. r²SCAN relaxed the cells to zero pressure, though a cube keeps a shear stress of about 1 GPa, and aged them: it put a vacancy (neutral, and +2) or a proton at each O, or a hydride beside each metal atom, relaxed, undid that and relaxed again, and kept any form that was over 0.04 eV lower with no O–O or metal–metal bond. A wider search can still find lower ones. A sputtered or ALD film isn't made so, and its structure may differ.", "known_errors": "An initial-state shift can have the wrong sign beside a defect: in our first 450 or so defects, r²SCAN's hole added 0.4 to 1.0 eV at a hydroxyl, and took 0.3 to 1.0 eV from a metal with trapped electrons, 0.2 ± 0.1 from a hydride's metal and 0.1 ± 0.2 from an O beside a vacancy. Beside a charged defect that was alone, with no free carriers, the shifts would be roughly 0.2 eV higher for each positive charge and lower for each negative one, which can be 100% of them, and that isn't added. The few drawn atoms leave the zero of the shifts with a hole unsure by about 0.04 eV, or 8% of a shift of 0.5 eV. In five defects' cells, a cutoff of 600 eV or four k-points moved r²SCAN's shifts by at most 0.01 eV, or 2% of their mean size. Between gases, such shifts were within about 5% of those of PySCF with all electrons, though each metal had only two or three gases. No larger cell was tried, and no second code has repeated a film.", "lab_check": "Against hydroxyls' measured O 1s shifts in eight crystalline hydroxides and oxyhydroxides, r²SCAN's were 14% (0.16 eV) off on average, mostly too small, which passes our bar of 25%. LAK's and HSE06's were 12% off. In amorphous InGaZnO₄, ZnGa₂O₄ and ZnAl₂O₄, seven separations of O 1s from a metal's line, less the same in that metal's own oxide, were 92% (0.23 eV) off in r²SCAN, which misses that bar, though the sources themselves scatter by 0.1 to 0.3 eV. The shifts of metal–metal bonds in GaSe and InSe had the right sign and were 33% too small, but are too few for a test. No shift at a vacancy or a hydride was checked.", "series": "XPS shifts: added H atoms in amorphous In–Ga–Zn oxide (In:Ga:Zn = 1:3:2)", "cell": {"name": "cell 4, site 157", "atoms_with_no_defect": "In12 Ga36 Zn24 O96", "side_Å": 12.92, "film's_density_g/cm³": 5.48}, "charge": "−1", "hydrogen_is": "H on metal", "atoms_within_4_Å_of_the_defect_or_described_below,_by_their_numbers_in_this_cell,_xyz_in_Å": "H 168: 0.00 0.00 0.00; Zn 57: 0.82 -0.57 1.33; Zn 71: -1.08 -0.71 -1.05; O 119: 0.29 -1.66 -1.94; O 137: -0.82 -0.70 2.40; O 115: 2.01 1.06 1.41; Ga 33: -2.36 -0.53 1.49; O 157: 2.22 0.90 -1.60; O 82: -2.49 1.21 0.85; Ga 13: 1.92 -0.88 -2.10; O 156: -2.70 -1.43 -0.08; O 103: -2.27 0.48 -2.03; O 99: 0.06 2.96 -1.41; O 127: 1.86 -2.23 1.71; Ga 45: 3.12 1.38 -0.01; O 81: -0.35 2.85 1.99; Ga 34: 1.22 2.18 -2.55; O 134: -0.49 -3.59 0.33; Ga 21: 1.29 2.28 2.65; Ga 29: -3.46 1.17 -0.76; O 165: 0.25 1.06 -3.74; Zn 63: -0.22 3.92 0.30; O 94: 3.26 -1.87 -1.27; Ga 47: -2.14 2.45 2.28", "about_this_form": ["This form came from a search for H on metal, which usually isn't the lowest at this charge: in r²SCAN a hydroxyl beside a metal–metal bond is often lower."], "atoms": [{"line": "O 1s of atom 103", "is": "the most changed O within 4 Å", "neighbours_(and_how_many_O_each_metal_has)": "Ga at 1.83 Å (4 O), Ga at 1.87 Å (4 O), Zn at 1.95 Å (3 O)", "from_the_defect_Å": 3.08, "in_the_perfect_film": "Zn at 1.85 Å (4 O), Ga at 1.85 Å (4 O), Ga at 1.88 Å (4 O)", "moved_from_there_Å": 0.26, "initial-state_shift_in_r²SCAN_eV": 0.21, "of_which_the_change_from_the_perfect_film_eV": -0.42, "shift_with_the_hole_eV": {"r²SCAN": 0.27, "LAK": 0.27, "HSE06": 0.26}}, {"line": "Zn 2p of atom 57", "is": "the nearest metal to an H on metal", "neighbours": "O at 1.96, 2.00 and 2.03 Å; H at 1.66 Å; nearest metal Zn at 3.04 Å", "from_the_defect_Å": 1.66, "in_the_perfect_film": "O at 1.94, 2.01, 2.03 and 2.05 Å; nearest metal Ga at 3.13 Å", "moved_from_there_Å": 0.4, "initial-state_shift_in_r²SCAN_eV": 0.62, "of_which_the_change_from_the_perfect_film_eV": 0.56, "shift_with_the_hole_eV": {"r²SCAN": 0.27, "LAK": 0.23, "HSE06": 0.29}}], "other_atoms_within_4_Å": {"columns": "the atom (and its neighbours), its distance from the defect in Å, its initial-state shift in r²SCAN, and the change in that from the perfect film, in eV", "rows": ["Zn 71 (3 O and 1 H, was 4 O) 1.67 0.36 -0.13", "O 119 (InGaZn) 2.57 -0.48 -0.32", "O 137 (GaZn2) 2.63 -0.30 -0.07", "O 115 (Ga2Zn) 2.67 0.22 -0.06", "Ga 33 (4 O) 2.84 -0.04 -0.10", "O 157 (Ga3) 2.88 0.66 0.07", "O 82 (Ga3) 2.90 0.08 -0.15", "Ga 13 (4 O) 2.98 -0.06 -0.01", "O 156 (Ga2Zn) 3.05 0.19 0.02", "O 99 (GaZn2) 3.28 -0.47 0.01", "O 127 (Ga2Zn) 3.37 0.28 0.26", "Ga 45 (4 O) 3.41 0.15 0.01", "O 81 (Ga2Zn) 3.49 0.07 0.07", "Ga 34 (4 O) 3.57 0.15 0.07", "O 134 (InGaZn) 3.64 -0.28 -0.10", "Ga 21 (4 O) 3.72 -0.06 0.04", "Ga 29 (4 O) 3.73 0.24 -0.01", "O 165 (Ga3) 3.89 0.58 0.03", "Zn 63 (4 O) 3.93 -0.11 0.01", "O 94 (Ga2Zn) 3.97 0.26 0.11", "Ga 47 (4 O) 3.98 -0.03 0.09"]}, "initial-state_shifts_in_r²SCAN_of_the_cell's_96_O": {"mean_change_from_the_perfect_film_of_the_13_within_4_Å_eV": -0.04, "greatest_eV": {"here": 0.99, "at_the_same_sites_in_the_perfect_film": 0.98}, "number_over_+0.8_eV": {"here": 2, "at_the_same_sites_in_the_perfect_film": 1}}, "rough_addition_to_the_shifts_beside_the_defect_if_it_were_alone,_with_no_background_or_free_carriers,_as_a_point_charge_in_the_film's_calculated_static_permittivity_eV": -0.23, "mean_seconds_for_one_hole_on_16_vCPUs,_with_the_last_two_starting_from_r²SCAN's_orbitals": {"the start in PBEsol": 230, "r²SCAN": 388, "LAK": 424, "HSE06": 2978}, "run_times": ["r²SCAN ground state, with core levels and field gradients, in VASP, 2 runs (168 to 169 atoms): 820 to 835 s each on 16 vCPUs (AMD EPYC, Intel Xeon).", "single points with a core hole in r²SCAN, then LAK, then HSE06, in VASP, 2 runs (169 atoms): 3,242 to 4,802 s each on 16 vCPUs (AMD EPYC, Intel Xeon).", "LAK ground state, with core levels and field gradients, in VASP (169 atoms): 659 s on 16 vCPUs (Intel Xeon).", "HSE06 ground state, with core levels and field gradients, in VASP (169 atoms): 3,112 s on 16 vCPUs (AMD EPYC)."]}